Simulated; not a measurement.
{"formula": "Ni2RhZn2", "space_group": "C2/m", "property": "optical response and colour of a metal", "method": {"name": "r²SCAN", "program": "dft", "known_error": "In our tests on 21 metals, its reflectance near 633 nm missed the measured one by 4 percentage points in the median, but by 19 to 28 in copper, TiN and AuAl₂, and in an earlier test by 38 in VN."}, "notes": ["The spectrum is that of independent particles, without local fields or spin–orbit coupling. The free electrons' damping isn't calculated, but taken as 0.1 eV. The transitions between bands are smeared by 0.1 eV, and their lifetimes, which would smooth peaks and dips, are left out.", "A reflectance is a flat surface's at normal incidence, and the colour is that of its mirror reflection in daylight. They and ε are means over polarisations. The film is free-standing and has that mean ε, and the sunlight is AM1.5G. The sphere is far smaller than the wavelength, and a value for a range is a mean over photon energy.", "The lowest plasmon is taken as the first energy at which ε₁ rises through zero with an ε₂ under 2, or under 5 if that zero is sharp."], "structure": {"cell": {"a": 8.048, "b": 3.699, "c": 5.724, "beta": 134.48}, "sites": [["Ni", "4i", 0.1958, 0, 0.5934], ["Rh", "2a", 0, 0, 0], ["Zn", "4i", 0.4086, 0, 0.2078]], "relaxed_in": "r²SCAN", "starting_structure": "a calculated one from the Alexandria database"}, "values": {"unscreened_plasma_energy_of_free_electrons_eV": 4.45, "least_unscreened_plasma_energy_over_polarisations_eV": 3.53, "polarisation_of_plasmon_and_onset": "in the direction in which the crystal conducts best", "lowest_plasmon_eV": null, "interband_onset_eV": null, "reflectance_percent": {"450 nm": 58, "550 nm": 61, "633 nm": 63, "650 nm": 64}, "permittivity_at_633_nm": {"ε1": -8.4, "ε2": 21}, "interband_ε2": {"0.5 eV": 76, "0.75 eV": 55, "1 eV": 38, "1.25 eV": 38, "1.5 eV": 34, "2 eV": 20, "3 eV": 11, "5 eV": 8.0}, "plasmonic_quality_−ε1/ε2_at_633_nm": 0.39, "colour_CIELAB": {"L*": 82, "a*": 0, "b*": 2, "C*": 2}, "sunlight_absorbed_by_an_opaque_piece_percent": 35, "daylight_through_a_10_nm_film_percent": 22, "width_of_hyperbolic_range_eV": 0.0, "absorption_of_a_small_sphere_in_water_um2_per_um3": {"400 to 700 nm": 17, "700 to 1350 nm": 4.0}, "mean_interband_ε2_from_800_to_2500_nm": 46}, "ground_state": {"method": "r²SCAN", "program": "dft", "energy_above_hull_meV_per_atom": 117, "magnetic_order": "none"}, "notes_on_the_results": {"notes": ["The free electrons' plasma energy is 4.45 eV (5.5 along a, 4.1 along b and 3.5 perpendicular to the ab plane). The plasmon is given for light polarised in the direction in which the crystal conducts best. That polarisation's ε₁ first rises through zero at 11.60 eV, but with an ε₂ of 2.2 that is too damped to count as a plasmon. With such a loss a zero counts only if its width is under a fifth of its energy, and this one's width is 11.28 eV. That polarisation has no plasmon up to 24 eV.", "Up to 8 eV, the mean ε₂ of the transitions between bands has a local peak of 8.7 at 5.3 eV. For light polarised in the direction in which the crystal conducts best, the ε₂ of the transitions between bands is already over 1 at 0.3 eV, the lowest energy that is looked at, so no onset is given.", "At 633 nm, depending on the polarisation, the reflectance runs from 61 to 65%, a contrast of 3 points by the unrounded values.", "The absorption of a small sphere of it in water has no strong, clear peak between 0.5 and 5 eV, but rises to 54 μm² per μm³ by 5 eV. The sphere's plasmon needs ε₁ near −3.5 and a small ε₂.", "From 3.96 eV to 5.39 eV, ε₁ is negative for one polarisation and positive for another, and that is the widest of several such stretches. But to count as hyperbolic it has to be larger in size than ε₂ in both, and no such range is 0.05 eV wide. Within that stretch it comes nearest at 4.41 eV, where ε is −2.5 + 7.7i at 6° from a and 2.0 + 6.2i nearly perpendicular to the ab plane."]}, "run_times": {"this_property": ["r²SCAN single point with independent-particle optics (5 atoms, 1,080 k-points, 76 bands, k·p interpolation between the k-points): 2.3 min on 4 vCPUs (Intel Xeon)."]}}